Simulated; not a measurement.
{"formula": "Ti4SnPN2", "space_group": "P-6m2", "property": "Mössbauer parameters", "of": {"nucleus": "119Sn"}, "method": {"name": "r²SCAN", "program": "dft", "known_error": "In our tests its isomer shifts missed 27 measured ones by 0.12 mm/s on average, and its splittings were typically a quarter off, and too large for tin(II)."}, "notes": ["The parameters are for atoms at rest. Velocities are for the γ ray of 23.87 keV. The splitting has the sign of eQVzz, for the excited level's tabulated quadrupole moment Q of −132 mb (Stone, IAEA, INDC(NDS)-0833, 2021).", "The isomer shift is against CaSnO₃ or SnO₂, from the density at the nucleus by a straight line that is fitted to the measured shifts of 27 sites. How well it ranks similar crystals hasn't been tested.", "Spin–orbit coupling is left out, which can move the gradients at and beside Sn. In our tests it moved some heavy elements' by next to nothing, and Bi's in Bi₂Se₃ by over half."], "values": {"sites": {"Sn": {"isomer_shift_mm_per_s": 2.0, "quadrupole_splitting_mm_per_s": 2.24, "Vzz_1e21_V_per_m2": -27.0, "asymmetry": 0, "Vzz_axis": "along c"}}}, "structure": {"cell": {"a": 3.138, "c": 12.43}, "sites": [["Ti", "2g", 0, 0, 0.3631], ["Ti", "2h", "1/3", "2/3", 0.1853], ["Sn", "1a", 0, 0, 0], ["P", "1d", "1/3", "2/3", 0.5], ["N", "2i", "2/3", "1/3", 0.2712]], "relaxed_in": "r²SCAN", "starting_structure": "a calculated one from the Open Quantum Materials Database"}, "ground_state": {"method": "r²SCAN", "program": "dft", "energy_above_hull_meV_per_atom": 86, "magnetic_order": "none"}, "notes_on_the_results": {"notes": ["By Löwdin's projections, Sn's valence shell holds 1.44 s and 2.95 p electrons, of which the p orbital along the axis of Vzz holds 1.26 electrons, and the two across it 0.85 each on average. These counts move charge from anions to cations, so they compare only between sites with like neighbours, and to about 0.03 electron. In our tests such counts followed large changes of a gradient, but not always those of about 10%. In a few test crystals an s electron was worth about +3.6 mm/s of shift, and a p electron −0.4."]}, "run_times": {"this_property": ["r²SCAN single point with electric field gradients (8 atoms, 4,732 k-points): 15 s on 16 vCPUs (AMD EPYC).", "r²SCAN single point with electric field gradients (8 atoms, 2,000 k-points): 27 s on 4 vCPUs (AMD EPYC).", "r²SCAN single point (8 atoms, 1,024 k-points): 19 s on 4 vCPUs (AMD EPYC).", "Together these used 7.1 vCPU-minutes."]}}